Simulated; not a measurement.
{"formula": "Fe3TiSb2(PO4)6", "space_group": "P1", "property": "band gap and magnetic moments under pressure", "method": {"name": "r²SCAN+U (U = 2.5 eV on Fe and 1.4 eV on Ti), from cells of slightly less and more volume with the shape and atoms relaxed, at 0 K", "program": "dft", "known_error": "In our tests of r²SCAN on nine mostly stiff crystals without moments, the gap's dE/d ln V was on average 1.0 eV from the measured one and its dE/dP 7 meV per GPa, though a soft crystal's error per GPa can be many times that, and those tests say nothing of a magnet's slopes."}, "notes": ["The slopes leave out spin–orbit coupling, which can change them.", "The remaining notes are on the crystal's structure and ground state.", "In our tests on oxides, the gap in r²SCAN with a U missed measured ones by 0.5 eV on average, and was about as often too wide as too narrow.", "r²SCAN+U can choose the wrong magnetic order, or give one to a crystal that really has none.", "With a U, an order of the d orbitals can distort a crystal far more than it really does."], "caution": "Some of these results are doubtful; see the notes after them.", "values": {"gap_slope_with_pressure_meV_per_GPa": null, "gap_slope_with_log_volume_eV": null, "least_direct_gap_slope_with_log_volume_eV": null, "log_moment_slope_with_log_volume": 0.01, "hydrostatic_bulk_modulus_GPa": 60.6}, "structure": {"cell": {"a": 8.606, "b": 8.608, "c": 8.895, "alpha": 61.13, "beta": 61.55, "gamma": 60.01}, "sites": [["Fe", "1a", 0, 0, 0], ["Fe", "1a", 0.1929, 0.198, 0.4129], ["Fe", "1a", 0.7012, 0.7011, 0.8985], ["Ti", "1a", 0.4992, 0.5012, 0.4983], ["Sb", "1a", 0.3283, 0.3375, 0.9988], ["Sb", "1a", 0.8405, 0.8423, 0.4776], ["P", "1a", 0.104, 0.4032, 0.6872], ["P", "1a", 0.3211, 0.8962, 0.1817], ["P", "1a", 0.4036, 0.8091, 0.6832], ["P", "1a", 0.598, 0.32, 0.1882], ["P", "1a", 0.8081, 0.1045, 0.6872], ["P", "1a", 0.8918, 0.6, 0.1887], ["O", "1a", 0.0795, 0.2456, 0.8619], ["O", "1a", 0.091, 0.4326, 0.193], ["O", "1a", 0.1386, 0.3677, 0.5196], ["O", "1a", 0.141, 0.8995, 0.1885], ["O", "1a", 0.2486, 0.8189, 0.8577], ["O", "1a", 0.26, 0.4652, 0.6557], ["O", "1a", 0.2831, 0.095, 0.188], ["O", "1a", 0.3672, 0.9762, 0.5146], ["O", "1a", 0.3779, 0.7476, 0.3489], ["O", "1a", 0.4311, 0.2871, 0.1882], ["O", "1a", 0.4637, 0.6223, 0.6537], ["O", "1a", 0.4828, 0.8787, 0.0076], ["O", "1a", 0.5195, 0.3764, 0.3556], ["O", "1a", 0.5887, 0.8067, 0.6848], ["O", "1a", 0.6204, 0.2624, 0.6606], ["O", "1a", 0.6339, 0.4811, 0.0137], ["O", "1a", 0.7452, 0.5204, 0.3502], ["O", "1a", 0.7646, 0.1368, 0.2012], ["O", "1a", 0.8033, 0.9214, 0.6905], ["O", "1a", 0.8244, 0.0744, 0.8606], ["O", "1a", 0.8771, 0.6374, 0.0095], ["O", "1a", 0.8927, 0.766, 0.2052], ["O", "1a", 0.919, 0.5866, 0.6904], ["O", "1a", 0.9729, 0.1413, 0.5179]], "relaxed_in": "r²SCAN+U (U = 2.5 eV on Fe and 1.4 eV on Ti)", "starting_structure": "a calculated one from the Materials Project"}, "ground_state": {"method": "r²SCAN+U", "program": "dft", "energy_above_hull_meV_per_atom": 52, "band_gap_eV": 0.51, "band_gap_with_spin_orbit_eV": 0.51, "magnetic_order": "ferrimagnetic"}, "notes_on_the_results": {"notes": ["With 2% less and more volume (steps of 0.02 in ln V), and the shape and atoms relaxed, in the same magnetic order, the pressure changes by +1.24 and −1.18 GPa, which is a bulk modulus of 60.6 GPa. Each 1% of volume changes a by 0.25%, b by 0.28% and c by 0.39%, and the angles too.", "The r²SCAN+U gap changes by +101 meV when squeezed and by −91 meV when stretched. Those make no single slope. The squeezed side alone gives a dE/d ln V of −5.07 eV and the stretched side −4.55, and neither counts as a result.", "The least direct gap changes by +114 meV when squeezed and by −91 meV when stretched. Those make no single slope. The squeezed side alone gives a dE/d ln V of −5.69 eV and the stretched side −4.56, and neither counts as a result.", "The integral of the spin density's size, which is 0.39 μB per atom, changes by −0.02% when squeezed and by +0.03% when stretched, so d ln m/d ln V is 0.01. The net moment doesn't change.", "The remaining notes are on the crystal's structure and ground state.", "The crystal's relaxation began in space group R3 with 36 atoms in the primitive cell, and didn't keep that symmetry."]}, "run_times": {"this_property": ["r²SCAN+U relaxation in a fixed cell, 11 runs (36 atoms, 108 k-points, spin-polarised): from 6.4 min (6 steps) to 34 min (9 steps) on 16 vCPUs, summing to 2.8 h.", "r²SCAN+U single point with band energies, 3 runs (36 atoms, 108 k-points, spin-polarised): from 1.8 min to 3.1 min (both of those: bands at 51 k-points) on 16 vCPUs, summing to 6.8 min.", "Together these used 46 vCPU-hours."]}}